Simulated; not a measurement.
{"formula": "Ta7Ir", "space_group": "Pm-3", "property": "electric field gradients and quadrupole couplings", "method": {"name": "r²SCAN", "program": "dft", "known_error": "In our tests on 74 crystals, 83 quadrupole couplings of various elements lay typically 10% from the measured ones, and within 25% four times in five, though small ones can be far off."}, "notes": ["The gradients are for atoms at rest. Vzz is the tensor's principal value of largest size. A coupling is the size of eQVzz/h, for the isotope's tabulated quadrupole moment Q (Stone, IAEA, INDC(NDS)-0833, 2021). A site's number counts its element's sites in the structure's order.", "Spin–orbit coupling is left out, which can move the gradients at and beside Ta and Ir. In our tests it moved some heavy elements' by next to nothing, and Bi's in Bi₂Se₃ by over half."], "values": {"sites": {"Ta1": {"Vzz_1e21_V_per_m2": 0.0}, "Ta2": {"Vzz_1e21_V_per_m2": 20.1, "asymmetry": 0.03, "Vzz_axis": "along ⟨100⟩ (towards a neighbouring Ta)", "isotope": "181Ta", "quadrupole_coupling_size_MHz": 1542, "highest_NQR_line_MHz": 330}, "Ir": {"Vzz_1e21_V_per_m2": 0.0}}}, "structure": {"cell": {"a": 5.206}, "sites": [["Ta", "1a", 0, 0, 0], ["Ta", "6f", 0.2525, 0, 0.5], ["Ir", "1b", 0.5, 0.5, 0.5]], "relaxed_in": "r²SCAN", "starting_structure": "a guess, made by putting other elements into another crystal's structure, and relaxing or resizing it with learned potentials"}, "ground_state": {"method": "r²SCAN", "program": "dft", "energy_above_hull_meV_per_atom": 11, "magnetic_order": "none"}, "notes_on_the_results": {"notes": ["By Löwdin's projections, Ta2's d orbitals hold 4.11 electrons, and dxy + dx²−y² − (dxz + dyz)/2 − dz² is −0.27, with z along the axis of Vzz. These counts move charge from anions to cations, so they compare only between sites with like neighbours, and to about 0.03 electron. A positive imbalance makes Vzz more positive, but uneven p orbitals, which aren't counted, often outweigh it."]}, "run_times": {"this_property": ["r²SCAN single point with electric field gradients (8 atoms, 2,662 k-points): 8 s on 16 vCPUs (AMD EPYC).", "r²SCAN single point with electric field gradients (8 atoms, 1,372 k-points): 14 s on 4 vCPUs (AMD EPYC).", "r²SCAN single point (8 atoms, 686 k-points): 7 s on 4 vCPUs (AMD EPYC).", "Together these used 3.5 vCPU-minutes."]}}